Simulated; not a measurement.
{"formula": "Mg6RhPd5", "space_group": "Cmmm", "property": "relaxed structure and formation energy", "method": {"name": "r²SCAN", "program": "dft", "known_error": "On alloys and other crystals with few anions or none in our tests, it missed measured formation enthalpies by 0.05 eV per atom and volumes by 1.5% on average. Its competing phases and elements may have used any of our builds. Put on one zero, their energies agreed within 0.13 meV per atom in nine of ten, but about one magnetic run in fifty ended in another state."}, "notes": ["A learned potential took the relaxation's first steps, and DFT finished it. No distortion of lower symmetry was looked for, except any that an order of spins or orbitals brings, so the crystal may be unstable against one.", "The hull is built from a list of measured and predicted phases of these elements, in the same method. Most of those were relaxed by a learned potential and then loosely by DFT, which in a few left the potential's cell as it was.", "In our tests the cohesive energies of 22 transition metals missed by 0.4 eV per atom on average, and a compound carries its elements' errors in proportion.", "The states at the Fermi level are averaged over about 0.1 eV.", "A label such as Mg1 counts that element's sites, in the structure's order.", "The formation energy is relative to hcp Mg, fcc Rh and fcc Pd (ferromagnetic in r²SCAN, unlike the real metal; the moments lower that metal by about 10 meV per Pd atom).", "Our list of phases has no other structure of this formula, so none was compared."], "structure": {"cell": {"a": 4.424, "b": 13.27, "c": 6.312}, "sites": [["Mg", "4k", 0, 0, 0.2459], ["Mg", "8n", 0, 0.3351, 0.2478], ["Rh", "2b", 0.5, 0, 0], ["Pd", "2c", 0.5, 0, 0.5], ["Pd", "4i", 0, 0.1675, 0], ["Pd", "4j", 0, 0.1679, 0.5]], "relaxed_in": "r²SCAN", "before_relaxation": {"source": "a calculated one from the Alexandria database", "space_group": "Cmmm", "cell": {"a": 4.421, "b": 13.217, "c": 6.521}, "sites": [["Mg", "4k", 0, 0, 0.2453], ["Mg", "8n", 0, 0.3347, 0.2474], ["Rh", "2b", 0.5, 0, 0], ["Pd", "2c", 0.5, 0, 0.5], ["Pd", "4i", 0, 0.1674, 0], ["Pd", "4j", 0, 0.1677, 0.5]]}}, "values": {"formation_energy_eV_per_atom": -0.698, "energy_above_hull_meV_per_atom": 0, "cohesive_energy_eV_per_atom": 3.72, "band_gap_eV": 0.0, "states_at_fermi_level_per_eV_per_atom": 0.31, "unenhanced_sommerfeld_coefficient_mJ_per_K2_per_mol_of_atoms": 0.73, "density_g_per_cm3": 7.0, "volume_Å3_per_atom": 15.44, "magnetic_order": "none", "dimensions_of_bonding": 3, "is_polar": false, "nearest_neighbours_Å": {"Mg–Rh": 2.69, "Mg–Pd": 2.71}, "neighbours": {"Mg1": "2 Rh at 2.70 Å, 6 Pd (2 at 2.71, 2 at 2.73 and 2 at 2.74 Å) and 6 Mg (1 at 3.10, 4 at 3.11 and 1 at 3.21 Å)", "Mg2": "1 Rh at 2.69 Å, 7 Pd (3 at 2.71, 1 at 2.72 and 3 at 2.73 Å) and 6 Mg at 3.11 to 3.18 Å", "Rh": "8 Mg (4 at 2.69 and 4 at 2.70 Å) and 6 Pd (4 at 3.14 and 2 at 3.16 Å)", "Pd1": "8 Mg (4 at 2.71 and 4 at 2.73 Å), 4 Pd at 3.14 Å and 2 Rh at 3.16 Å", "Pd2": "8 Mg (6 at 2.71 and 2 at 2.72 Å), 4 Pd (2 at 3.11 and 2 at 3.16 Å) and 2 Rh at 3.14 Å", "Pd3": "8 Mg (6 at 2.73 and 2 at 2.74 Å) and 6 Pd (2 at 3.11, 2 at 3.14 and 2 at 3.16 Å)"}, "lowest_mixture_of_other_formulas": [{"formula": "MgPd", "space_group": "Pm-3m", "share_of_atoms": 0.5, "formation_energy_eV_per_atom": -0.717, "structure_is_from": "the Materials Project"}, {"formula": "Mg3RhPd2", "space_group": "Cmmm", "share_of_atoms": 0.5, "formation_energy_eV_per_atom": -0.676, "structure_is_by_analogy": true}], "energy_above_that_mixture_meV_per_atom": -2}, "notes_on_the_results": {"notes": ["The relaxed crystal is itself among the listed phases, one from Alexandria.", "No lower state came from starting with parallel spins."]}, "run_times": {"relaxation_and_ground_state": ["The learned potential PET-MAD, first guess at the structure, which DFT may not use (12 atoms): 15 s on 4 vCPUs (Intel Xeon).", "r²SCAN single point, 5 runs (12 atoms): from 12 s (48 k-points, spin-polarised) to 37 s (480 k-points) on 4 vCPUs (AMD EPYC), summing to 1.7 min.", "r²SCAN relaxation (12 atoms, 192 k-points, 5 steps): 10 s on 16 vCPUs (AMD EPYC).", "r²SCAN single point with band energies (12 atoms, 270 k-points, bands at 214 k-points): 13 s on 16 vCPUs (AMD EPYC).", "Together these used 14 vCPU-minutes."]}}